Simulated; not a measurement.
{"formula": "HgNp2Br6", "space_group": "P-31m", "property": "relaxed structure and formation energy", "method": {"name": "r²SCAN+rVV10", "program": "dft", "known_error": "On compounds of Pa to Cm in our tests, with or without rVV10, it missed over 50 measured formation enthalpies by 0.07 to 0.08 eV per atom and 147 volumes by 2.2% on average."}, "notes": ["The values with spin–orbit coupling rest on a further run, with no atom moved and the spins started along c. All the others leave it out. With Pa to Cm we haven't tested the coupling's effect on the formation energy against measurement, and it can differ much between functionals and between programs.", "The hull is built from a list of measured and predicted phases of these elements, in the same method. Most of those were relaxed by a learned potential and then loosely by DFT, which in a few left the potential's cell as it was.", "In our tests the cohesive energies of Th to Cm missed by up to 1 eV per atom.", "The formation energy is relative to solid Hg, α-Np and solid Br₂.", "Our list of phases has no other structure of this formula, so none was compared.", "A partly filled 5f shell has several states in r²SCAN, and a calculation can end in one that is up to 0.1 eV per atom above the lowest, with another gap and another ranking of the magnetic orders.", "The moments on neptunium are the spins alone, without the orbital moment, which opposes the spin and is usually as large or larger. The real moments on neptunium, and their order, may be quite different, or they may vanish.", "Neptunium has no stable isotope, so this crystal is radioactive.", "With spin–orbit coupling a gap in r²SCAN+rVV10 is usually too narrow, so it needn't be nearer the real one than the gap without.", "r²SCAN+rVV10 can choose the wrong magnetic order, or give one to a crystal that really has none."], "caution": "Some of these results are doubtful; see the notes after them.", "structure": {"cell": {"a": 7.674, "c": 7.034}, "sites": [["Hg", "1a", 0, 0, 0], ["Np", "2d", "1/3", "2/3", 0.5], ["Br", "6k", 0.3943, 0, 0.2602]], "relaxed_in": "r²SCAN+rVV10", "before_relaxation": {"source": "a calculated one from the Alexandria database", "space_group": "P-31m", "cell": {"a": 7.475, "c": 8.972}, "sites": [["Hg", "1a", 0, 0, 0], ["Np", "2d", "1/3", "2/3", 0.5], ["Br", "6k", 0.3683, 0, 0.317]]}}, "values": {"formation_energy_eV_per_atom": -1.563, "energy_above_hull_meV_per_atom": 172, "cohesive_energy_eV_per_atom": 3.73, "band_gap_eV": 1.88, "gap_is_direct": false, "least_direct_gap_eV": 1.89, "density_g_per_cm3": 5.34, "volume_Å3_per_atom": 39.86, "magnetic_order": "antiferromagnetic", "kind_of_order_is_decided_in_this_method": true, "net_moment_μB_per_formula_unit": 0.0, "formation_energy_with_spin_orbit_eV_per_atom": -1.5, "band_gap_with_spin_orbit_eV": 1.74, "dimensions_of_bonding": 3, "is_polar": false, "nearest_neighbours_Å": {"Np–Br": 2.9, "Hg–Br": 3.54}, "neighbours": {"Hg": "6 Br at 3.54 Å [HgBr₆ octahedron, angles 84 to 96°]", "Np": "6 Br at 2.90 Å [NpBr₆ octahedron, angles 80 to 103°]", "Br": "2 Np at 2.90 Å (100° apart) and 1 Hg at 3.54 Å"}, "lowest_mixture_of_other_formulas": [{"formula": "NpBr3", "space_group": "P6_3/m", "share_of_atoms": 0.889, "formation_energy_eV_per_atom": -1.952, "structure_is_from": "the Materials Project"}, {"formula": "Hg", "share_of_atoms": 0.111}], "energy_above_that_mixture_meV_per_atom": 172}, "notes_on_the_results": {"notes": ["DFT reaches this structure both by itself and after a learned potential has taken the relaxation's first steps. No distortion of lower symmetry was looked for, except any that an order of spins or orbitals brings, so the crystal may be unstable against one.", "The crystal's relaxation moved far from the starting structure.", "Through its 6 Br, Hg shares corners with 12 Np. Through its 6 Br, Np shares edges with 3 Np, and corners with 6 Hg.", "The crystal's strongest bonds, judged by their lengths, formed layers before its relaxation, and now form a three-dimensional network. A bond that joins them, Hg–Br, has shortened from 3.96 to 3.54 Å.", "The band gap is indirect, from A to Γ. The least direct gap lies at A. r²SCAN puts the filled 5f levels of neptunium too high and the empty ones too low, so the real gap may be much wider than r²SCAN's, as it was by 1.5 to 2 eV in our tests of three dioxides."]}, "run_times": {"relaxation_and_ground_state": ["The learned potential PET-OMat, first guess at the structure, which DFT may not use (9 atoms): 13 s on 4 vCPUs (AMD EPYC).", "r²SCAN+rVV10 single point, 11 runs (spin-polarised): from 40 s (9 atoms, 36 k-points, light settings) to 2.1 min (9 atoms, 3×3×3 k-mesh) on 4 vCPUs (Intel Xeon), summing to 16 min.", "r²SCAN+rVV10 single point, 7 runs (18 atoms, spin-polarised, light settings): from 30 s (32 k-points) to 58 s (50 k-points) on 16 vCPUs (Intel Xeon), summing to 5.2 min.", "r²SCAN+rVV10 relaxation, 8 runs (9 atoms, spin-polarised): from 29 s (36 k-points, 2 steps) to 6.5 min (3×3×3 k-mesh, 22 steps) on 16 vCPUs, summing to 14 min.", "r²SCAN+rVV10 single point with band energies, 2 runs (9 atoms, 150 k-points, spin-polarised): 40 s (bands at 38 k-points) and 64 s (bands at 15 k-points) on 16 vCPUs (Intel Xeon).", "r²SCAN+rVV10 single point with band energies (9 atoms, 3×3×3 k-mesh, bands at 11 k-points, spin-polarised): 2.7 min on 4 vCPUs (Intel Xeon).", "r²SCAN+rVV10+SOC single point with band energies, 2 runs (9 atoms, 3×3×3 k-mesh): 2.3 min (bands at 11 k-points) and 3.8 min (with a search for the band edges over many further k-points) on 16 vCPUs.", "Together these used 8.6 vCPU-hours."]}}